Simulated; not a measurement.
{"formula": "CaLu2O4", "space_group": "Fd-3m", "property": "relaxed structure and formation energy", "method": {"name": "r²SCAN", "program": "dft", "known_error": "On oxides and halides in our tests, it missed measured formation enthalpies by 0.07 eV per atom and volumes by 1% on average. Its competing phases and elements may have used any of our builds. Put on one zero, their energies agreed within 0.13 meV per atom in nine of ten, but about one magnetic run in fifty ended in another state."}, "notes": ["A learned potential took the relaxation's first steps, and DFT finished it. No distortion of lower symmetry was looked for, except any that an order of spins or orbitals brings, so the crystal may be unstable against one.", "The hull is built from a list of measured and predicted phases of these elements, in the same method. Most of those were relaxed by a learned potential and then loosely by DFT, which in a few left the potential's cell as it was.", "The formation energy is relative to fcc Ca, hcp Lu (ferromagnetic in r²SCAN, unlike the real metal; the moments lower that metal by about 25 meV per Lu atom) and O₂ molecules.", "The gap in r²SCAN is typically 20 to 30% too narrow, by our tests."], "values": {"formation_energy_eV_per_atom": -3.641, "energy_above_hull_meV_per_atom": 36, "cohesive_energy_eV_per_atom": 6.8, "band_gap_eV": 4.24, "gap_is_direct": false, "least_direct_gap_eV": 4.25, "density_g_per_cm3": 7.2, "volume_Å3_per_atom": 14.96, "magnetic_order": "none", "dimensions_of_bonding": 3, "is_polar": false, "nearest_neighbours_Å": {"Lu–O": 2.23, "Ca–O": 2.27}, "neighbours": {"Ca": "4 O at 2.27 Å [CaO₄ tetrahedron]", "Lu": "6 O at 2.23 Å [LuO₆ octahedron, angles 83 to 97°]", "O": "3 Lu at 2.23 Å and 1 Ca at 2.27 Å"}, "shortest_distances_of_other_pairs_Å": {"Lu–Lu": 3.33, "Ca–Lu": 3.91}, "lowest_mixture_of_other_formulas": [{"formula": "Lu2O3", "space_group": "Ia-3", "share_of_atoms": 0.714, "formation_energy_eV_per_atom": -3.86, "structure_is_from": "the Materials Project"}, {"formula": "CaO", "space_group": "Fm-3m", "share_of_atoms": 0.286, "formation_energy_eV_per_atom": -3.219, "structure_is_from": "the Materials Project"}], "energy_above_that_mixture_meV_per_atom": 36}, "measured": ["Measured on CaLu2O4 (CaFe2O4 type, Pnma): density 8.09 g/cm³ (single crystal, X-ray diffraction).", "Measured on CaLu2O4 (Pnma): volume 13.29 Å³/atom (diffraction)."], "structure": {"origin_choice": 2, "cell": {"a": 9.426}, "sites": [["Ca", "8a", 0.125, 0.125, 0.125], ["Lu", "16d", 0.5, 0.5, 0.5], ["O", "32e", 0.2638, 0.2638, 0.2638]], "relaxed_in": "r²SCAN", "before_relaxation": {"source": "a calculated one from the Open Quantum Materials Database", "space_group": "Fd-3m", "origin_choice": 2, "cell": {"a": 9.37}, "sites": [["Ca", "8a", 0.125, 0.125, 0.125], ["Lu", "16d", 0.5, 0.5, 0.5], ["O", "32e", 0.2639, 0.2639, 0.2639]]}}, "notes_on_the_results": {"notes": ["Through its 4 O, Ca shares corners with 12 Lu. Through its 6 O, Lu shares edges with 6 Lu, and corners with 6 Ca.", "Another structure of this formula, a measured one (COD 2002246) in space group Pnma, lies 4 meV per atom below the crystal, which counts as a tie, and its volume is about 12% smaller.", "The relaxed crystal is itself among the listed phases, one from OQMD.", "No moments survive from a start with parallel spins.", "The band gap is indirect, from X to Γ. The least direct gap lies at Γ."]}, "run_times": {"relaxation_and_ground_state": ["The learned potential PET-MAD, first guess at the structure, which DFT may not use (14 atoms): 16 s on 4 vCPUs (AMD EPYC).", "r²SCAN single point, 2 runs (14 atoms): 10 s (4×4×4 k-mesh, spin-polarised) and 10 s (6×6×6 k-mesh) on 4 vCPUs (AMD EPYC).", "r²SCAN relaxation (14 atoms, 4×4×4 k-mesh, 4 steps): 9 s on 4 vCPUs (AMD EPYC).", "r²SCAN single point with band energies, 2 runs (14 atoms, 4×4×4 k-mesh): 8 s (bands at 12 k-points) and 11 s (bands at 32 k-points) on 4 vCPUs (AMD EPYC).", "Together these used 4.3 vCPU-minutes."]}}